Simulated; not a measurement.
{"formula": "MgCdS2", "space_group": "P3m1", "property": "large polarons", "method": {"name": "r²SCAN, by Fröhlich's model and Feynman's solution of it, from the band masses, the Born charges and the vibrations at Γ", "program": "dft", "known_error": "In our tests on six simple semiconductors and halides, the electrons' coupling lay within 20% of the value that follows from measurements in five (listed by Devreese, arXiv:cond-mat/0004497) and was half of it in CuCl (whose measured phonon we took from memory), and holes, edges of d or f bands and compounds of Pb, Bi or Po weren't tested."}, "notes": ["Masses are in electron masses, at the polar phonons' energy from each band edge, and α is the Fröhlich coupling. The model leaves out short-range forces, which can trap a carrier whatever its α.", "The remaining notes are on the crystal's structure and ground state.", "The gap in r²SCAN is typically 20 to 30% too narrow, by our tests."], "structure": {"cell": {"a": 4.093, "c": 6.627}, "sites": [["Mg", "1a", 0, 0, 0], ["Cd", "1b", "1/3", "2/3", 0.4938], ["S", "1a", 0, 0, 0.6296], ["S", "1b", "1/3", "2/3", 0.1094]], "relaxed_in": "r²SCAN", "starting_structure": "a calculated one from the Open Quantum Materials Database"}, "values": {"electron_frohlich_coupling": 0.754, "electron_polaron_binding_meV": 32, "electron_polaron_mass_m_e": 0.26, "hole_frohlich_coupling": 1.67, "hole_polaron_binding_meV": 73, "hole_polaron_mass_m_e": 1.8, "mean_longitudinal_polar_phonon_meV": 43}, "ground_state": {"method": "r²SCAN", "program": "dft", "energy_above_hull_meV_per_atom": 16, "magnetic_order": "none"}, "notes_on_the_results": {"notes": ["ε∞ is 4.50 and ε₀ is 7.47, and 1/ε∞ − 1/ε₀, as a mean over directions, is 0.0884. The longitudinal polar modes that screen most lie between 33 and 48 meV.", "Electrons, at Γ: the conductivity mass is 0.22, and α uses ⟨√m⟩² = 0.22. Summed over the polar modes, α is 0.75, and with a mean phonon of 43 meV the length √(ħ/2mω) is 20.0 Å. The polaron is bound by 32.4 meV, and its mass is 0.26.", "Holes, at Γ: the conductivity mass is 1.2, and α uses ⟨√m⟩² = 1.1, over 2 bands. Summed over the polar modes, α is 1.67, and with a mean phonon of 43 meV the length √(ħ/2mω) is 9.0 Å. The polaron is bound by 72.8 meV, and its mass is 1.8. With the band's anisotropy, the coupling is taken to add to the polaron's mass as α = 1.99 would in a round band. The bands' mixing, which is left out, would make the polaron heavier. By direction and band, the masses run from about 0.24 to 4.1 or more, so one mass stands for them only roughly."]}, "run_times": {"this_property": ["r²SCAN DFPT Γ-point phonons, permittivity and Born charges with their ground state (4 atoms, 196 k-points, further k-points of its own for the field's response): 1.9 min on 4 vCPUs (Intel Xeon).", "r²SCAN single point with band energies (4 atoms, 144 k-points, bands at 56 k-points): 13 s on 4 vCPUs (Intel Xeon).", "Together these used 8.6 vCPU-minutes."]}}